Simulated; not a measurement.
{"formula": "V2O5", "space_group": "Pnma", "property": "large polarons", "method": {"name": "r²SCAN+rVV10, by Fröhlich's model and Feynman's solution of it, from the band masses, the Born charges and the vibrations at Γ, with the response to a field in r²SCAN", "program": "dft", "known_error": "In our tests on six simple semiconductors and halides, the electrons' coupling lay within 20% of the value that follows from measurements in five (listed by Devreese, arXiv:cond-mat/0004497) and was half of it in CuCl (whose measured phonon we took from memory), and holes, edges of d or f bands and compounds of Pb, Bi or Po weren't tested."}, "notes": ["Masses are in electron masses, at the polar phonons' energy from each band edge, and α is the Fröhlich coupling. The model leaves out short-range forces, which can trap a carrier whatever its α.", "Here k is in the reciprocal vectors of the cell that is given.", "The remaining notes are on the crystal's structure and ground state.", "In our tests on thirteen oxides of pentavalent V, the gap in r²SCAN was from 13% narrower than the measured one to 30% wider, and more often wider."], "caution": "The crystal's structure or ground state is in some doubt; see the notes after the results.", "structure": {"cell": {"a": 9.897, "b": 3.555, "c": 9.849}, "sites": [["V", "4c", 0.0703, 0.25, 0.1064], ["V", "4c", 0.374, 0.25, 0.0168], ["O", "4c", 0.0711, 0.25, 0.5372], ["O", "4c", 0.2441, 0.25, 0.1437], ["O", "4c", 0.2882, 0.25, 0.8826], ["O", "4c", 0.4359, 0.25, 0.544], ["O", "4c", 0.4955, 0.25, 0.2523]], "relaxed_in": "r²SCAN+rVV10", "starting_structure": "a calculated one from the Materials Project"}, "values": {"electron_frohlich_coupling": 3.99, "electron_polaron_binding_meV": 298, "electron_polaron_mass_m_e": 13, "hole_frohlich_coupling": 3.72, "hole_polaron_binding_meV": 293, "hole_polaron_mass_m_e": 13, "mean_longitudinal_polar_phonon_meV": 76}, "ground_state": {"method": "r²SCAN+rVV10", "program": "dft", "energy_above_hull_meV_per_atom": 26, "magnetic_order": "none"}, "notes_on_the_results": {"notes": ["ε∞ is 4.86 and ε₀ is 14.8, and 1/ε∞ − 1/ε₀, as a mean over directions, is 0.135. The longitudinal polar modes that screen most lie between 37 and 131 meV. One mean stands for them only roughly.", "Electrons, at Γ: the conductivity mass is 4.0, and α uses ⟨√m⟩² = 4.0. Summed over the polar modes, α is 3.99, and with a mean phonon of 70 meV the length √(ħ/2mω) is 3.7 Å. The polaron is bound by 298 meV, and its mass is 13. With the band's anisotropy, the coupling adds to the polaron's mass, to first order, as α = 4.94 would in a round band. By direction and band, the masses run from about 1.7 to 24 or more, so one mass stands for them only roughly. So heavy a carrier, with so short a length, may really be a small polaron, which this model doesn't describe.", "Holes, at a point near k = (0, 0.32, 0.45): the conductivity mass is 5.3, and α uses ⟨√m⟩² = 3.7, over 2 bands. Summed over the polar modes, α is 3.72, and with a mean phonon of 74 meV the length √(ħ/2mω) is 3.7 Å. The polaron is bound by 293 meV, and its mass is 13. The bands' mixing, which is left out, would make the polaron heavier. By direction and band, the masses run from about 2.5 to 11 or more, so one mass stands for them only roughly. So heavy a carrier, with so short a length, may really be a small polaron, which this model doesn't describe.", "Each band within 0.12 eV of an edge is calculated out to 0.4 Å⁻¹ from it, and interpolated smoothly between the calculated directions. The conductivity mass is from the carriers' mean squared speed in those bands, by Boltzmann's weights. Their kT is set to two fifths of the phonons' energy, so that a parabolic band's current would be carried at that energy.", "For the coupling and the range of masses, a band is taken as a parabola in each direction, which understates α and the polaron's mass where it flattens further out. Where it doesn't reach the phonons' energy, the parabola is fitted where it comes nearest to that, and is rough. In the coupling, a split-off band counts by its Boltzmann factor at 300 K, or is left out if it's over 0.04 eV away and flat in some direction. A polaron's mass is the conductivity mass times the factor that Feynman's whole solution gives for the ellipsoid that best fits its band.", "The remaining notes are on the crystal's structure and ground state.", "The crystal lies 26 meV per atom above another structure of this formula, one from our own calculations in space group P4/n."]}, "run_times": {"this_property": ["r²SCAN+rVV10 finite-difference Γ-point phonons with their ground state (28 atoms, 40 k-points): 3.1 min on 16 vCPUs (AMD EPYC).", "r²SCAN DFPT permittivity and Born charges with their ground state (28 atoms, 40 k-points, further k-points of its own for the field's response): 21 s on 16 vCPUs (AMD EPYC).", "r²SCAN+rVV10 single point with band energies, 2 runs (28 atoms, 32 k-points): 12 s (bands at 56 k-points) and 20 s (bands at 203 k-points) on 16 vCPUs (AMD EPYC).", "Together these used 64 vCPU-minutes."]}}